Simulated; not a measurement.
{"formula": "FePtAl", "space_group": "Cmcm", "property": "relaxed structure and formation energy", "method": {"name": "r²SCAN", "program": "our DFT code", "known_error": "On magnetic metals in our tests, it missed measured formation enthalpies by 0.08 eV per atom and volumes by 2% on average. Its competing phases and elements may have used any of our builds. Put on one zero, their energies agreed within 0.13 meV per atom in nine of ten, but about one magnetic run in fifty ended in another state."}, "notes": ["A learned potential took the relaxation's first steps, and DFT finished it. No distortion of lower symmetry was looked for, except any that an order of spins or orbitals brings, so the crystal may be unstable against one.", "The values with spin–orbit coupling rest on a further run, with no atom moved and the spins started along c. All the others leave it out. In our tests on six compounds, our DFT code and VASP differed by 0.01 eV per atom on average in the coupling's effect on the formation energy.", "The hull is built from a list of measured and predicted phases of these elements, in the same method. Most of those were relaxed by a learned potential and then loosely by DFT, which in a few left the potential's cell as it was.", "In our tests the cohesive energies of 22 transition metals missed by 0.4 eV per atom on average, and a compound carries its elements' errors in proportion.", "The states at the Fermi level are averaged over about 0.1 eV.", "The formation energy is relative to ferromagnetic bcc Fe, fcc Pt and fcc Al.", "Our list of phases has no other structure of this formula, so none was compared.", "r²SCAN puts the magnetic metals Cr, Fe and Co too low in energy beside many of their compounds, so one that has been made can seem unstable, most of all where that element is among its competing phases. In our tests, the formation energies of CoSb, Co₂P, Zr₂Co, HfCo₂, FeGe, FeSi and Cr₃Si lay about 0.1 to 0.2 eV per atom above measured ones, but those of Pt's alloys with Cr or Fe (CrPt₃, FePt, FePt₃ and Fe₃Pt) lay about as far below.", "r²SCAN can give a metal moments that are too large, or that the real one lacks, and can choose the wrong order."], "structure": {"cell": {"a": 3.305, "b": 12.567, "c": 3.943}, "sites": [["Fe", "4c", 0, 0.2494, 0.25], ["Pt", "4c", 0, 0.9177, 0.25], ["Al", "4c", 0, 0.5879, 0.25]], "relaxed_in": "r²SCAN", "before_relaxation": {"source": "a calculated one from the Alexandria database", "space_group": "Cmcm", "cell": {"a": 3.385, "b": 12.483, "c": 3.917}, "sites": [["Fe", "4c", 0, 0.2482, 0.25], ["Pt", "4c", 0, 0.9163, 0.25], ["Al", "4c", 0, 0.5897, 0.25]]}}, "values": {"formation_energy_eV_per_atom": -0.656, "energy_above_hull_meV_per_atom": 84, "cohesive_energy_eV_per_atom": 5.3, "band_gap_eV": 0.0, "states_at_fermi_level_per_eV_per_atom": 0.37, "unenhanced_sommerfeld_coefficient_mJ_per_K2_per_mol_of_atoms": 0.88, "density_g_per_cm3": 11.27, "volume_Å3_per_atom": 13.65, "magnetic_order": "ferromagnetic", "kind_of_order_is_decided_in_this_method": true, "net_moment_μB_per_formula_unit": 2.87, "formation_energy_with_spin_orbit_eV_per_atom": -0.64, "band_gap_with_spin_orbit_eV": 0.0, "states_at_fermi_level_with_spin_orbit_per_eV_per_atom": 0.37, "dimensions_of_bonding": 3, "is_polar": false, "nearest_neighbours_Å": {"Fe–Fe": 2.57, "Pt–Al": 2.57}, "neighbours": {"Fe": "4 Fe at 2.57 Å, 4 Al (2 at 2.62 and 2 at 2.84 Å) and 4 Pt (2 at 2.68 and 2 at 2.88 Å)", "Pt": "6 Al (4 at 2.57 and 2 at 2.70 Å), 4 Fe (2 at 2.68 and 2 at 2.88 Å) and 2 Pt at 2.86 Å", "Al": "6 Pt (4 at 2.57 and 2 at 2.70 Å), 4 Fe (2 at 2.62 and 2 at 2.84 Å) and 2 Al at 2.96 Å"}, "lowest_mixture_of_other_formulas": [{"formula": "PtAl", "space_group": "P2_13", "share_of_atoms": 0.667, "formation_energy_eV_per_atom": -1.11, "structure_is_from": "the Materials Project"}, {"formula": "Fe", "share_of_atoms": 0.333}], "energy_above_that_mixture_meV_per_atom": 84}, "run_times": {"relaxation_and_ground_state": ["The learned potential PET-OMat, first guess at the structure, which DFT may not use (6 atoms): 10 s on 4 vCPUs (Intel Xeon).", "Our DFT code, r²SCAN single point, 7 runs: from 8 s (6 atoms, 450 k-points, light settings) to 31 s (6 atoms, 1,080 k-points, spin-polarised) on 4 vCPUs (Intel Xeon), summing to 2.2 min.", "Our DFT code, r²SCAN single point, 8 runs (spin-polarised): from 6 s (12 atoms, 240 k-points, light settings) to 77 s (24 atoms, 280 k-points) on 16 vCPUs, summing to 2.4 min.", "Our DFT code, r²SCAN relaxation, 3 runs (spin-polarised): from 9 s (6 atoms, 450 k-points, 7 steps) to 34 s (12 atoms, 270 k-points, 7 steps) on 16 vCPUs, summing to 64 s.", "Our DFT code, r²SCAN single point, 2 runs (spin-polarised, light settings): 40 s (6 atoms, 450 k-points) and 76 s (12 atoms, 240 k-points) on 4 vCPUs (Intel Xeon).", "Our DFT code, r²SCAN relaxation (6 atoms, 450 k-points, spin-polarised, 9 steps): 3.1 min on 16 vCPUs (Intel Xeon).", "Our DFT code, r²SCAN single point with band energies (6 atoms, 1,120 k-points, bands at 415 k-points, spin-polarised): 18 s on 16 vCPUs (Intel Xeon).", "Our DFT code, r²SCAN single point with density of states (6 atoms, 288 k-points, 2,304-point k-mesh for the density of states, spin-polarised): 6 s on 16 vCPUs (AMD EPYC).", "Our DFT code, r²SCAN+SOC single point with density of states (6 atoms, 288 k-points, 2,304-point k-mesh for the density of states): 40 s on 16 vCPUs (Intel Xeon).", "Together these used 2.3 vCPU-hours."]}}